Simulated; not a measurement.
{"formula": "Ni2RuIr", "space_group": "Cm", "property": "electric field gradients and quadrupole couplings", "method": {"name": "r²SCAN", "program": "our DFT code", "known_error": "These runs use's own PAW data, which differ from the ground state's."}, "notes": ["The gradients are for atoms at rest. Vzz is the tensor's principal value of largest size. A coupling is the size of eQVzz/h, for the isotope's tabulated quadrupole moment Q (Stone, IAEA, INDC(NDS)-0833, 2021). A site's number counts its element's sites in the structure's order.", "Spin–orbit coupling is left out, which can move the gradients at and beside Ir. In our tests it moved some heavy elements' by next to nothing, and Bi's in Bi₂Se₃ by over half."], "caution": "Some of these results are doubtful; see the notes after them.", "values": {"sites": {"Ni1": {"Vzz_1e21_V_per_m2": 2.11, "asymmetry": 0.57, "isotope": "61Ni", "quadrupole_coupling_size_MHz": 8.27, "highest_NQR_line_MHz": 4.35}, "Ni2": {"Vzz_1e21_V_per_m2": 1.65, "asymmetry": 0.17, "isotope": "61Ni", "quadrupole_coupling_size_MHz": 6.45, "highest_NQR_line_MHz": 3.24}, "Ru": {"Vzz_1e21_V_per_m2": -1.58, "asymmetry": 0.54, "isotope": "101Ru", "quadrupole_coupling_size_MHz": 17.5, "highest_NQR_line_MHz": 5.01}, "Ir": {"Vzz_1e21_V_per_m2": -8.56, "asymmetry": 0.42, "Vzz_axis": "along b (towards a neighbouring Ir)", "isotope": "191Ir", "quadrupole_coupling_size_MHz": 169, "highest_NQR_line_MHz": 86.9}}}, "structure": {"cell": {"a": 8.62, "b": 2.64, "c": 4.38, "beta": 100.51}, "sites": [["Ni", "2a", 0, 0, 0], ["Ni", "2a", 0.253, 0, 0.7722], ["Ru", "2a", 0.5013, 0, 0.5074], ["Ir", "2a", 0.751, 0, 0.2672]], "relaxed_in": "r²SCAN", "starting_structure": "a calculated one from the Alexandria database"}, "ground_state": {"method": "r²SCAN", "program": "our DFT code", "energy_above_hull_meV_per_atom": 73, "magnetic_order": "none"}, "notes_on_the_results": {"notes": ["By Löwdin's projections in our DFT code, Ir's d orbitals hold 7.90 electrons, and dxy + dx²−y² − (dxz + dyz)/2 − dz² is 0.00, with z along the axis of Vzz. These counts move charge from anions to cations, so they compare only between sites with like neighbours, and to about 0.03 electron. A positive imbalance makes Vzz more positive, but uneven p orbitals, which aren't counted, often outweigh it.", "The gradient at Ir is less sure than the known error says.", "The gradient at Ni1 and Ni2 is less sure than the known error says. In our repeats of gradients over 0.3 × 10²¹ V/m² that passed our other checks, our DFT code's and VASP's sizes differed by over a quarter at 17 of 48 sites of Ni, against 4% of the sites of most other elements.", "At Ni1, Ni2 and Ru, a coarser mesh of k-points may change the gradient by up to a quarter, or by 0.04 × 10²¹ V/m² where it is small."]}, "run_times": {"this_property": ["Our DFT code, r²SCAN single point with electric field gradients (4 atoms, 21,296 k-points): 2.7 min on 16 vCPUs (Intel Xeon).", "Our DFT code, r²SCAN single point with electric field gradients on a coarser k-mesh as a check (4 atoms, 8,192 k-points): 66 s on 4 vCPUs (AMD EPYC).", "Our DFT code, r²SCAN single point (4 atoms, 4,320 k-points): 36 s on 16 vCPUs (Intel Xeon).", "Together these used 58 vCPU-minutes."]}}